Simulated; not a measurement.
{"material": "amorphous Ga₀.₈Hf₀.₂O₁.₆ on GaN", "family": "amorphous insulators on GaN and silicon carbide", "design": {"channel": "GaN", "host": "Ga", "guest": "Hf", "share": 0.2, "nitrogen": 0}, "what": "one cell of amorphous Ga₀.₈Hf₀.₂O₁.₆", "formula": "Ga36Hf9O72", "method": "Quenched from the melt with the learned potential PET-MAD, which also gave the vibrations, and relaxed with its cell in r²SCAN (our DFT code). The gap with vibrations is from one snapshot, so its difference from the gap at rest is noisy. A gap is at Γ. It passes over one filled level for every 20 anions, and up to as many empty ones that are spread over fewer than ten atoms. The optical permittivity is from r²SCAN in VASP.", "check_against_measurements": {"summary": "Barriers for holes were compared with 18 photoemission values from three groups, mostly of simple oxides on GaN. A change of insulator within one group's values was 0.63 eV off, against 1.03 eV for predicting no change, but among the metal oxides alone it was hardly better than predicting no change. Barriers for electrons failed the same check (1.6 eV off, no better than no change), and oxynitrides, the interface's own dipole and the other properties are unchecked.", "properties": {"barrier for holes": {"bar": "missed, with an error in a change of 0.63 eV, where 0.5 was allowed and predicting no change gives 1.03", "least_change_taken_as_resolved": "0.65 eV"}}, "failed": {"barrier for electrons": "an error in a change of 1.63 eV, against a bar of 0.50 and 1.60 for predicting no change"}}, "known_limit": "Against 12 measured cases on GaN and SiC, ten of this method's conduction edges were within about 0.8 eV, as often high as low. MgO's was about 3 eV too low, and that of an oxide of Al and Ti 1.5 eV too high. So a change in the barrier for electrons between insulators was no better than predicting none.", "caveats": ["By our own rule, a cell is partly crystallised if its cations' strongest Bragg peak is over half a perfect crystal's. Glassy ones have 0.15 to 0.4 of it, and some lie between.", "The hybrid's gaps of these glasses can miss those of real films by about 2 eV either way. Silica's is 9.9 eV against a measured 8.9 (Afanas'ev and Stesmans, 2000), and MgO's barriers on GaN are 2.3 eV for holes and 0.1 for electrons, against a measured 1.2 and 2.8 (Supardan and colleagues, 2019)."], "quench_ps": 14.7, "partly_crystallised": false, "density_g_cm3": 5.724, "optical_permittivity_zz": 3.401, "gap_ev": {"r2scan": 3.192, "hse06": 4.317, "dielectric_dependent_pbe0": 5.498, "dielectric_dependent_pbe0_with_vibrations": 5.198}, "cations": {"Ga": {"anions_around": 4.528, "median_bond_angstrom": 1.884}, "Hf": {"anions_around": 6.333, "median_bond_angstrom": 2.104}}, "largest_force_left_ev_angstrom": 0.032, "structure_from_learned_potential": {"lattice_angstrom": [[11.53, 0.0, 0.0], [0.0, 11.53, 0.0], [0.0, 0.0, 11.53]], "sites_fractional": [["Ga", 0.0086, 0.114, 0.3952], ["O", 0.7968, 0.4807, 0.585], ["Ga", 0.1426, 0.424, 0.9169], ["O", 0.5526, 0.4624, 0.3915], ["O", 0.9175, 0.7058, 0.0285], ["O", 0.3152, 0.7001, 0.4544], ["O", 0.4066, 0.7199, 0.0846], ["Ga", 0.7828, 0.2571, 0.1079], ["O", 0.6998, 0.4194, 0.8273], ["Ga", 0.6404, 0.4552, 0.9752], ["O", 0.937, 0.0713, 0.7787], ["O", 0.9171, 0.4015, 0.4033], ["O", 0.8613, 0.2759, 0.7026], ["O", 0.5112, 0.1494, 0.5965], ["Ga", 0.3963, 0.847, 0.1767], ["O", 0.1238, 0.6141, 0.8029], ["O", 0.563, 0.0323, 0.9977], ["O", 0.8713, 0.0479, 0.3436], ["O", 0.2749, 0.4116, 0.3803], ["O", 0.6193, 0.1847, 0.8143], ["O", 0.3665, 0.0576, 0.4319], ["O", 0.7786, 0.8178, 0.6152], ["O", 0.864, 0.808, 0.2224], ["O", 0.8412, 0.9611, 0.9982], ["O", 0.1413, 0.0651, 0.684], ["Ga", 0.8502, 0.3247, 0.5473], ["Hf", 0.5529, 0.6355, 0.3418], ["O", 0.1136, 0.7203, 0.2862], ["Ga", 0.7453, 0.5344, 0.7236], ["Ga", 0.9352, 0.0839, 0.944], ["Hf", 0.04, 0.2212, 0.6855], ["O", 0.2036, 0.556, 0.1695], ["Ga", 0.3538, 0.8717, 0.7357], ["O", 0.5139, 0.8805, 0.6336], ["O", 0.7232, 0.2542, 0.4699], ["O", 0.6335, 0.3079, 0.0362], ["Ga", 0.8801, 0.4386, 0.2514], ["Ga", 0.1186, 0.8791, 0.329], ["O", 0.9682, 0.8507, 0.741], ["O", 0.2487, 0.1608, 0.198], ["O", 0.3962, 0.7333, 0.8233], ["Ga", 0.7596, 0.2672, 0.8176], ["Ga", 0.2288, 0.0594, 0.545], ["O", 0.691, 0.8981, 0.1471], ["Ga", 0.418, 0.3955, 0.3113], ["O", 0.645, 0.7671, 0.9701], ["O", 0.0827, 0.0001, 0.9381], ["O", 0.1369, 0.0225, 0.4113], ["Ga", 0.5598, 0.1905, 0.9627], ["O", 0.9483, 0.5764, 0.2123], ["Ga", 0.3174, 0.0495, 0.2785], ["O", 0.0633, 0.2423, 0.311], ["O", 0.4034, 0.57, 0.2707], ["Ga", 0.3109, 0.2598, 0.0926], ["Ga", 0.9441, 0.5326, 0.51], ["Ga", 0.647, 0.3375, 0.3584], ["Ga", 0.0684, 0.6252, 0.1001], ["Ga", 0.2352, 0.6937, 0.8801], ["Ga", 0.001, 0.6898, 0.7497], ["O", 0.9324, 0.1666, 0.5247], ["O", 0.1559, 0.7428, 0.0207], ["Ga", 0.5051, 0.1376, 0.4435], ["Ga", 0.0583, 0.2441, 0.1461], ["Ga", 0.6147, 0.0203, 0.2227], ["O", 0.7359, 0.0422, 0.6133], ["O", 0.9858, 0.844, 0.4213], ["O", 0.5553, 0.714, 0.4975], ["O", 0.2982, 0.9128, 0.5862], ["O", 0.7331, 0.3722, 0.2324], ["O", 0.9697, 0.1181, 0.104], ["O", 0.6966, 0.941, 0.8062], ["O", 0.8552, 0.6472, 0.4239], ["O", 0.0974, 0.5291, 0.4324], ["O", 0.0276, 0.5032, 0.9944], ["O", 0.3982, 0.1849, 0.9794], ["O", 0.8709, 0.6017, 0.7984], ["O", 0.0576, 0.9302, 0.1854], ["Ga", 0.3986, 0.0203, 0.9663], ["O", 0.8301, 0.2145, 0.9502], ["Hf", 0.4107, 0.8357, 0.4661], ["Hf", 0.7571, 0.7216, 0.1095], ["Hf", 0.5772, 0.0445, 0.7077], ["O", 0.3989, 0.3823, 0.1473], ["O", 0.5124, 0.5455, 0.9667], ["Hf", 0.1178, 0.3506, 0.4396], ["Hf", 0.3627, 0.5546, 0.0869], ["O", 0.2832, 0.8892, 0.2979], ["O", 0.5054, 0.2537, 0.3334], ["O", 0.7342, 0.1164, 0.169], ["O", 0.4579, 0.0063, 0.2007], ["O", 0.6765, 0.6367, 0.232], ["O", 0.4879, 0.8004, 0.3069], ["O", 0.6268, 0.0434, 0.3857], ["O", 0.7566, 0.5451, 0.0312], ["O", 0.2111, 0.8461, 0.8065], ["Ga", 0.6847, 0.9278, 0.9678], ["Ga", 0.537, 0.6825, 0.8829], ["O", 0.0193, 0.3769, 0.5862], ["O", 0.1759, 0.2208, 0.5425], ["Hf", 0.2294, 0.5951, 0.3443], ["O", 0.9241, 0.3362, 0.137], ["Ga", 0.6284, 0.7647, 0.6295], ["O", 0.2703, 0.5251, 0.9417], ["Ga", 0.9505, 0.708, 0.3105], ["Ga", 0.8327, 0.951, 0.7182], ["Ga", 0.7687, 0.0951, 0.4647], ["Ga", 0.1414, 0.9014, 0.0495], ["O", 0.4251, 0.9975, 0.8099], ["O", 0.1041, 0.313, 0.8114], ["O", 0.3023, 0.9361, 0.0565], ["O", 0.1667, 0.312, 0.0469], ["Ga", 0.8918, 0.5687, 0.9508], ["Hf", 0.8727, 0.979, 0.1761], ["O", 0.626, 0.6477, 0.7415], ["Ga", 0.0895, 0.9518, 0.7839], ["Ga", 0.8983, 0.7686, 0.5264], ["O", 0.9917, 0.6605, 0.5968]]}, "structure_after_r2scan": {"lattice_angstrom": [[11.308, -0.061, 0.077], [-0.061, 11.502, -0.008], [0.077, -0.008, 11.752]], "sites_fractional": [["Ga", 0.0078, 0.1137, 0.3947], ["O", 0.7947, 0.4791, 0.5889], ["Ga", 0.1439, 0.4193, 0.9205], ["O", 0.5537, 0.4648, 0.3898], ["O", 0.9214, 0.7058, 0.0296], ["O", 0.3155, 0.7013, 0.4497], ["O", 0.4099, 0.7218, 0.0889], ["Ga", 0.7852, 0.2576, 0.1095], ["O", 0.7037, 0.4193, 0.8311], ["Ga", 0.6409, 0.4538, 0.9761], ["O", 0.9389, 0.0729, 0.7814], ["O", 0.9135, 0.4003, 0.4052], ["O", 0.8601, 0.2722, 0.702], ["O", 0.508, 0.1456, 0.597], ["Ga", 0.3986, 0.8506, 0.1775], ["O", 0.1226, 0.6158, 0.8004], ["O", 0.5614, 0.0286, 0.9944], ["O", 0.8697, 0.0484, 0.3408], ["O", 0.2739, 0.4126, 0.3771], ["O", 0.6198, 0.1852, 0.816], ["O", 0.3654, 0.0586, 0.4303], ["O", 0.7771, 0.817, 0.6167], ["O", 0.8615, 0.8072, 0.2218], ["O", 0.8424, 0.9605, 0.9993], ["O", 0.143, 0.0665, 0.6825], ["Ga", 0.8478, 0.323, 0.5505], ["Hf", 0.5531, 0.6386, 0.342], ["O", 0.1117, 0.7202, 0.2882], ["Ga", 0.7448, 0.534, 0.7258], ["Ga", 0.9381, 0.0839, 0.9448], ["Hf", 0.042, 0.2226, 0.686], ["O", 0.2009, 0.5558, 0.1696], ["Ga", 0.3557, 0.871, 0.7322], ["O", 0.5112, 0.8784, 0.6389], ["O", 0.7186, 0.2532, 0.4725], ["O", 0.6351, 0.3067, 0.0372], ["Ga", 0.8827, 0.4354, 0.2539], ["Ga", 0.1165, 0.8794, 0.3267], ["O", 0.9687, 0.8531, 0.739], ["O", 0.2463, 0.1622, 0.1957], ["O", 0.3971, 0.7348, 0.827], ["Ga", 0.7638, 0.2673, 0.8219], ["Ga", 0.2288, 0.0589, 0.5435], ["O", 0.6881, 0.8974, 0.1462], ["Ga", 0.4197, 0.3973, 0.3092], ["O", 0.6482, 0.7652, 0.9682], ["O", 0.0856, 0.9984, 0.9372], ["O", 0.1372, 0.0225, 0.41], ["Ga", 0.5633, 0.1871, 0.9643], ["O", 0.9453, 0.5759, 0.2127], ["Ga", 0.3148, 0.053, 0.2801], ["O", 0.0648, 0.2423, 0.3131], ["O", 0.4041, 0.5715, 0.2684], ["Ga", 0.3159, 0.2604, 0.0923], ["Ga", 0.9412, 0.5328, 0.5094], ["Ga", 0.6482, 0.3383, 0.3609], ["Ga", 0.0662, 0.6228, 0.0983], ["Ga", 0.2347, 0.6932, 0.8796], ["Ga", 0.0022, 0.6928, 0.7444], ["O", 0.9302, 0.1649, 0.5231], ["O", 0.1583, 0.741, 0.0198], ["Ga", 0.5061, 0.1394, 0.4463], ["Ga", 0.0655, 0.2391, 0.1504], ["Ga", 0.6153, 0.0187, 0.2272], ["O", 0.7362, 0.0412, 0.6135], ["O", 0.9802, 0.8459, 0.418], ["O", 0.5566, 0.7191, 0.4956], ["O", 0.2973, 0.9122, 0.5838], ["O", 0.7331, 0.369, 0.2337], ["O", 0.9738, 0.116, 0.1028], ["O", 0.6958, 0.9426, 0.8068], ["O", 0.8503, 0.646, 0.425], ["O", 0.0958, 0.5296, 0.4331], ["O", 0.0257, 0.5004, 0.9933], ["O", 0.399, 0.1844, 0.979], ["O", 0.8685, 0.6079, 0.799], ["O", 0.0586, 0.9293, 0.1842], ["Ga", 0.3957, 0.0196, 0.9615], ["O", 0.8336, 0.2154, 0.9522], ["Hf", 0.4118, 0.838, 0.4649], ["Hf", 0.7566, 0.7208, 0.1085], ["Hf", 0.5768, 0.0471, 0.7096], ["O", 0.4023, 0.3844, 0.1481], ["O", 0.5122, 0.5448, 0.9661], ["Hf", 0.1164, 0.3504, 0.4406], ["Hf", 0.363, 0.5568, 0.0872], ["O", 0.2825, 0.8913, 0.2953], ["O", 0.5039, 0.2541, 0.3364], ["O", 0.7344, 0.1161, 0.1683], ["O", 0.4572, 0.0117, 0.2019], ["O", 0.6747, 0.6352, 0.2296], ["O", 0.4903, 0.8043, 0.3068], ["O", 0.6261, 0.042, 0.3877], ["O", 0.7578, 0.5452, 0.0311], ["O", 0.2107, 0.8456, 0.803], ["Ga", 0.6851, 0.9262, 0.966], ["Ga", 0.5382, 0.6812, 0.8825], ["O", 0.0179, 0.377, 0.5865], ["O", 0.1761, 0.2209, 0.5409], ["Hf", 0.2278, 0.5962, 0.3418], ["O", 0.93, 0.3328, 0.1426], ["Ga", 0.625, 0.7618, 0.6303], ["O", 0.2696, 0.527, 0.9439], ["Ga", 0.945, 0.7072, 0.3098], ["Ga", 0.8329, 0.9511, 0.7175], ["Ga", 0.7689, 0.0937, 0.4662], ["Ga", 0.141, 0.8994, 0.0482], ["O", 0.4209, 0.0007, 0.8078], ["O", 0.1055, 0.3123, 0.8117], ["O", 0.3036, 0.9355, 0.0564], ["O", 0.1702, 0.3107, 0.046], ["Ga", 0.8934, 0.5719, 0.9466], ["Hf", 0.8728, 0.9796, 0.1751], ["O", 0.6225, 0.6452, 0.7406], ["Ga", 0.0914, 0.9544, 0.7841], ["Ga", 0.8958, 0.7685, 0.5245], ["O", 0.9896, 0.6616, 0.595]]}, "run_times": ["r²SCAN and HSE06 on the channel's crystal in our DFT code (4 atoms): 11 s on 16 vCPUs (Intel Xeon).", "melt, quench and vibrations of the glass with PET-MAD, 6 runs (117 atoms): 2,492 to 3,789 s each on 4 vCPUs (AMD EPYC).", "r²SCAN relaxation of the glass in our DFT code, 6 runs (117 atoms): 137 to 521 s each on 16 vCPUs (AMD EPYC, Intel Xeon).", "levels of the glass in our DFT code, once with HSE06 and twice with dielectric-dependent PBE0, 6 runs (117 atoms): 489 to 868 s each on 16 vCPUs (AMD EPYC).", "melt and quench of the insulator on the channel with PET-MAD, 10 runs (294 atoms): 1,114 to 2,622 s each on 16 vCPUs (AMD EPYC).", "r²SCAN relaxation of the stack in our DFT code, 10 runs (384 atoms): 369 to 1,720 s each on 16 vCPUs (AMD EPYC, Intel Xeon)."]}